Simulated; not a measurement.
{"formula": "Cu7Ag", "space_group": "I4/mmm", "property": "relaxed structure and formation energy", "method": {"name": "r²SCAN", "program": "dft", "known_error": "On alloys and other crystals with few anions or none in our tests, it missed measured formation enthalpies by 0.05 eV per atom and volumes by 1.5% on average. Its competing phases and elements may have used one too. Put on one zero, their energies agreed within 0.13 meV per atom in nine of ten, but about one magnetic run in fifty ended in another state."}, "notes": ["A learned potential took the relaxation's first steps, and DFT finished it. No distortion of lower symmetry was looked for, except any that an order of spins or orbitals brings, so the crystal may be unstable against one.", "The hull is built from a list of measured and predicted phases of these elements, in the same method. Most of those were relaxed by a learned potential and then loosely by DFT, which in a few left the potential's cell as it was.", "In our tests the cohesive energies of 22 transition metals missed by 0.4 eV per atom on average, and a compound carries its elements' errors in proportion.", "The states at the Fermi level are averaged over about 0.1 eV.", "A label such as Cu1 counts that element's sites, in the structure's order.", "The formation energy is relative to fcc Cu and fcc Ag."], "structure": {"cell": {"a": 3.659, "c": 14.571}, "sites": [["Cu", "2a", 0, 0, 0], ["Cu", "4e", 0, 0, 0.2501], ["Cu", "8g", 0, 0.5, 0.1314], ["Ag", "2b", 0, 0, 0.5]], "relaxed_in": "r²SCAN", "before_relaxation": {"source": "a calculated one from the Open Quantum Materials Database", "space_group": "I4/mmm", "cell": {"a": 3.699, "c": 14.71}, "sites": [["Cu", "2a", 0, 0, 0], ["Cu", "4e", 0, 0, 0.2502], ["Cu", "8g", 0, 0.5, 0.1313], ["Ag", "2b", 0, 0, 0.5]]}}, "values": {"formation_energy_eV_per_atom": 0.055, "energy_above_hull_meV_per_atom": 55, "cohesive_energy_eV_per_atom": 3.71, "band_gap_eV": 0.0, "states_at_fermi_level_per_eV_per_atom": 0.27, "unenhanced_sommerfeld_coefficient_mJ_per_K2_per_mol_of_atoms": 0.64, "density_g_per_cm3": 9.41, "volume_Å3_per_atom": 12.19, "magnetic_order": "none", "dimensions_of_bonding": 3, "is_polar": false, "nearest_neighbours_Å": {"Cu–Cu": 2.52, "Cu–Ag": 2.59}, "neighbours": {"Cu1": "4 Ag at 2.59 Å and 8 Cu at 2.65 Å [cuboctahedron]", "Cu2": "12 Cu (8 at 2.52 and 4 at 2.59 Å) [cuboctahedron]", "Cu3": "10 Cu (4 at 2.52, 4 at 2.59 and 2 at 2.65 Å) and 2 Ag at 2.65 Å [cuboctahedron]", "Ag": "12 Cu (4 at 2.59 and 8 at 2.65 Å) [cuboctahedron]"}, "shortest_distances_of_other_pairs_Å": {"Ag–Ag": 3.66}, "lowest_mixture_of_other_formulas": [{"formula": "Cu", "share_of_atoms": 0.875}, {"formula": "Ag", "share_of_atoms": 0.125}], "energy_above_that_mixture_meV_per_atom": 55}, "notes_on_the_results": {"notes": ["Another structure of this formula, one from OQMD in space group Pmmm, lies 4 meV per atom below the crystal, which counts as a tie, and has nearly the same volume.", "No lower state came from starting with parallel spins."]}, "run_times": {"relaxation_and_ground_state": ["The learned potential PET-MAD, first guess at the structure, which DFT may not use (8 atoms): 18 s on 4 vCPUs (AMD EPYC).", "r²SCAN single point, 5 runs (8 atoms): from 7 s (400 k-points, light settings) to 16 s (1,125 k-points) on 4 vCPUs (AMD EPYC), summing to 58 s.", "r²SCAN relaxation (8 atoms, 400 k-points, 7 steps): 15 s on 4 vCPUs (AMD EPYC).", "r²SCAN relaxation (8 atoms, 1,125 k-points, 6 steps): 12 s on 16 vCPUs (AMD EPYC).", "r²SCAN single point with band energies (8 atoms, 512 k-points, bands at 223 k-points): 22 s on 4 vCPUs (AMD EPYC).", "Together these used 11 vCPU-minutes."]}}